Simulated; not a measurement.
{"formula": "TiTe3", "space_group": "P2_1/m", "property": "band gap", "method": {"name": "HSE06, without phonons or spin–orbit coupling, but for the values that name the coupling", "program": "dft", "known_error": "In our tests HSE06 closed several narrow gaps, of up to 0.3 eV, and an optical one of 0.75 eV. A zero can also be false where the real crystal has a lower symmetry."}, "notes": ["The calculation keeps the crystal's symmetry, so it could miss a gap that needs orbitals or charges to order, or atoms to pair."], "values": {"band_gap_eV": 0.0, "band_gap_with_spin_orbit_eV": 0.0}, "structure": {"cell": {"a": 5.885, "b": 3.749, "c": 9.993, "beta": 98.53}, "sites": [["Ti", "2e", 0.2145, 0.25, 0.3325], ["Te", "2e", 0.0676, 0.25, 0.8238], ["Te", "2e", 0.5949, 0.25, 0.8334], ["Te", "2e", 0.7338, 0.25, 0.4524]], "relaxed_in": "r²SCAN+rVV10", "starting_structure": "a calculated one from the Alexandria database"}, "ground_state": {"method": "r²SCAN+rVV10", "program": "dft", "energy_above_hull_meV_per_atom": 40, "band_gap_eV": 0.0, "band_gap_with_spin_orbit_eV": 0.0, "magnetic_order": "none"}, "notes_on_the_results": {"notes": ["When HSE06 is made self-consistent with spin–orbit coupling, there is still no gap."]}, "run_times": {"this_property": ["HSE06 single point with band energies (8 atoms, 72 k-points, bands at 9 k-points): 3.5 min on 16 vCPUs (AMD EPYC).", "HSE06 single point (8 atoms, 72 k-points): 81 s on 16 vCPUs (AMD EPYC).", "r²SCAN+SOC single point with band energies (8 atoms, 140 k-points, with a search for the band edges over many further k-points): 28 s on 16 vCPUs (AMD EPYC).", "HSE06+SOC single point with band energies (8 atoms, 72 k-points, bands at 2 k-points): 10 min on 32 vCPUs (AMD EPYC).", "r²SCAN single point (8 atoms, 48 k-points): 9 s on 4 vCPUs (AMD EPYC).", "r²SCAN single point (8 atoms, 392 k-points): 10 s on 16 vCPUs (AMD EPYC).", "r²SCAN single point with band energies (8 atoms, 210 k-points, bands at 306 k-points): 16 s on 16 vCPUs (AMD EPYC).", "Together these used 6.9 vCPU-hours."]}}